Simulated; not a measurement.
{"formula": "ZrRhZn", "space_group": "P-62m", "property": "relaxed structure and formation energy", "method": {"name": "r²SCAN", "program": "dft", "known_error": "On alloys and other crystals with few anions or none in our tests, it missed measured formation enthalpies by 0.05 eV per atom and volumes by 1.5% on average. Its competing phases and elements may have used any of our builds. Put on one zero, their energies agreed within 0.13 meV per atom in nine of ten, but about one magnetic run in fifty ended in another state."}, "notes": ["A learned potential took the relaxation's first steps, and DFT finished it. No distortion of lower symmetry was looked for, except any that an order of spins or orbitals brings, so the crystal may be unstable against one.", "The hull is built from a list of measured and predicted phases of these elements, in the same method. Most of those were relaxed by a learned potential and then loosely by DFT, which in a few left the potential's cell as it was.", "In our tests the cohesive energies of 22 transition metals missed by 0.4 eV per atom on average, and a compound carries its elements' errors in proportion.", "The states at the Fermi level are averaged over about 0.1 eV.", "A label such as Rh1 counts that element's sites, in the structure's order.", "The formation energy is relative to ω-Zr (lower in r²SCAN than its usual form), fcc Rh and hcp Zn."], "values": {"formation_energy_eV_per_atom": -0.676, "energy_above_hull_meV_per_atom": 60, "cohesive_energy_eV_per_atom": 4.88, "band_gap_eV": 0.0, "states_at_fermi_level_per_eV_per_atom": 0.68, "unenhanced_sommerfeld_coefficient_mJ_per_K2_per_mol_of_atoms": 1.61, "density_g_per_cm3": 8.6, "volume_Å3_per_atom": 16.7, "magnetic_order": "none", "dimensions_of_bonding": 3, "is_polar": false, "nearest_neighbours_Å": {"Rh–Zn": 2.57, "Zr–Rh": 2.77}, "neighbours": {"Zr": "5 Rh (4 at 2.77 and 1 at 2.85 Å), 6 Zn (2 at 2.93 and 4 at 3.03 Å) and 2 Zr at 3.36 Å", "Rh1": "6 Zn at 2.57 Å and 3 Zr at 2.85 Å", "Rh2": "3 Zn at 2.65 Å and 6 Zr at 2.77 Å", "Zn": "4 Rh (2 at 2.57 and 2 at 2.65 Å) and 6 Zr (2 at 2.93 and 4 at 3.03 Å)"}, "shortest_distances_of_other_pairs_Å": {"Rh–Rh": 3.36, "Zn–Zn": 3.36}, "lowest_mixture_of_other_formulas": [{"formula": "ZrRh2Zn", "space_group": "Fm-3m", "share_of_atoms": 0.444, "formation_energy_eV_per_atom": -0.848, "structure_is_from": "the Materials Project"}, {"formula": "ZrZn2", "space_group": "Fd-3m", "share_of_atoms": 0.333, "formation_energy_eV_per_atom": -0.374, "structure_is_from": "the Materials Project"}, {"formula": "ZrRh", "space_group": "Pnma", "share_of_atoms": 0.222, "formation_energy_eV_per_atom": -0.871, "structure_is_from": "the Materials Project"}], "energy_above_that_mixture_meV_per_atom": 20}, "structure": {"cell": {"a": 7.189, "c": 3.358}, "sites": [["Zr", "3f", 0.3961, 0, 0], ["Rh", "1a", 0, 0, 0], ["Rh", "2d", "1/3", "2/3", 0.5], ["Zn", "3g", 0.73, 0, 0.5]], "relaxed_in": "r²SCAN", "before_relaxation": {"source": "a calculated one from the Alexandria database", "space_group": "P-62m", "cell": {"a": 7.338, "c": 3.289}, "sites": [["Zr", "3f", 0.3906, 0, 0], ["Rh", "1a", 0, 0, 0], ["Rh", "2d", "1/3", "2/3", 0.5], ["Zn", "3g", 0.7243, 0, 0.5]]}}, "notes_on_the_results": {"notes": ["The crystal lies 60 meV per atom above another structure of this formula, one from Alexandria in space group Cmcm. That structure has a formation energy of −0.735 eV per atom and 16.8 Å³ per atom, and is listed with 6 atoms in its primitive cell. On its own mesh of k-points, that structure's gap is zero in r²SCAN.", "No lower state came from starting with parallel or opposed spins."]}, "run_times": {"relaxation_and_ground_state": ["The learned potential PET-MAD, first guess at the structure, which DFT may not use (9 atoms): 11 s on 4 vCPUs (AMD EPYC).", "r²SCAN single point, 10 runs: from 11 s (9 atoms, 275 k-points, light settings) to 68 s (18 atoms, 150 k-points, spin-polarised, light settings) on 4 vCPUs (Intel Xeon), summing to 4.2 min.", "r²SCAN single point, 2 runs (18 atoms, spin-polarised, light settings): 21 s (216 k-points) and 36 s (198 k-points) on 16 vCPUs.", "r²SCAN relaxation (9 atoms, 275 k-points, 7 steps): 53 s on 4 vCPUs (Intel Xeon).", "r²SCAN single point with band energies (9 atoms, 432 k-points, bands at 144 k-points): 29 s on 16 vCPUs (Intel Xeon).", "Together these used 44 vCPU-minutes."]}}